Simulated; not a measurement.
{"formula": "SrSnSb2", "space_group": "I4/mcm", "property": "band gap", "method": {"name": "HSE06, without phonons or spin–orbit coupling, but for the values that name the coupling", "program": "dft", "known_error": "In our tests HSE06 closed several narrow gaps, of up to 0.3 eV, and an optical one of 0.75 eV. A zero can also be false where the real crystal has a lower symmetry."}, "values": {"band_gap_eV": 0.0, "band_gap_with_spin_orbit_eV": 0.0}, "structure": {"cell": {"a": 8.248, "c": 7.297}, "sites": [["Sr", "4a", 0, 0, 0.25], ["Sn", "4b", 0, 0.5, 0.25], ["Sb", "8h", 0.1907, 0.6907, 0]], "relaxed_in": "r²SCAN+rVV10", "starting_structure": "a calculated one from the Alexandria database"}, "ground_state": {"method": "r²SCAN+rVV10", "program": "dft", "energy_above_hull_meV_per_atom": 20, "band_gap_eV": 0.0, "band_gap_with_spin_orbit_eV": 0.0, "magnetic_order": "none"}, "notes_on_the_results": {"notes": ["The valence and conduction bands overlap, by at least 0.65 eV.", "When HSE06 is made self-consistent with spin–orbit coupling, any gap is still under 0.05 eV."]}, "run_times": {"this_property": ["HSE06 single point with band energies (8 atoms, 4×4×4 k-mesh, bands at 5 k-points): 22 s on 16 vCPUs (AMD EPYC).", "HSE06+SOC single point with band energies (8 atoms, 4×4×4 k-mesh, bands at 1 k-point): 90 s on 32 vCPUs (AMD EPYC).", "Together these used 54 vCPU-minutes."]}}